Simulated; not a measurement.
{"formula": "RuS2", "space_group": "Pa-3", "property": "relaxed structure and ground state", "method": {"name": "PBE0", "program": "dft", "in_general": "The crystal is relaxed with density functional theory in a plane-wave PAW code, using PBE0, a hybrid functional with a quarter of exact exchange, with spin. DFT starts from a learned potential's guess (PET-MAD or PET-OMat) where that lies near the starting structure, and from the starting structure too where the guess goes far. A few collinear magnetic orders are tried wherever a moment survives, and the relaxation keeps the starting symmetry unless such an order lowers it. All this is at 0 K, for perfectly ordered crystals, without zero-point energy, spin–orbit coupling, a Hubbard U or long-range dispersion forces. Here r²SCAN relaxes each crystal first and searches its magnetic orders. PBE0 then relaxes it again on a coarser k-mesh, and its energy is corrected to the usual mesh by the change that r²SCAN shows between the two. In HSE06, where we tested it, that leaves an error of about 2 meV per atom in an insulator, and up to 20 in a metal. Where both functionals give a crystal no moments and a gap of over 0.15 eV, and r²SCAN shows that the coarser mesh displaces its structure, that is corrected in the same way."}, "values": {"volume_Å3_per_atom": 14.64, "density_g_per_cm3": 6.24, "formation_energy_eV_per_atom": -0.826, "band_gap_eV": 2.67, "least_direct_gap_eV": 3.16, "magnetic_order": "none"}, "structure": {"cell": {"a": 5.601}, "sites": [["Ru", "4a", 0, 0, 0], ["S", "8c", 0.3901, 0.3901, 0.3901]], "relaxed_in": "PBE0", "starting_structure": "a measured one from the Crystallography Open Database", "before_relaxation": {"space_group": "Pa-3", "cell": {"a": 5.611}, "sites": [["Ru", "4a", 0, 0, 0], ["S", "8c", 0.3883, 0.3883, 0.3883]]}}, "measured": ["Measured at an unlisted temperature: a = 5.611 Å (Lutz et al., Acta Crystallographica C, 1990; COD 9016356). The relaxed volume is 0.5% smaller. In the measured cell, the relaxed fractional coordinates put every atom within 0.02 Å of its measured place."], "notes_on_the_results": {"notes": ["Relaxed RuS₂: space group Pa-3, 12 atoms in the primitive cell, 14.64 Å³ per atom, 6.24 g/cm³", "Neighbours: Ru has 6 S at 2.35 Å [RuS₆ octahedron, angles 86 to 94°]. S has 1 S at 2.13 Å and 3 Ru at 2.35 Å. The shortest Ru–Ru distance is 3.96 Å.", "Formation energy: −0.826 eV per atom, from hcp Ru (space group P6_3/mmc) and orthorhombic S₈ (space group Fddd).", "Magnetism: no moments. No lower state with moments came from a search in r²SCAN, or from a start with high spins in PBE0.", "r²SCAN had relaxed the crystal to 14.89 Å³ per atom.", "Band gap (PBE0): 2.67 eV, indirect, from a point near k = (0.46, 0.42, 0.02) to Γ. The least direct gap is 3.16 eV, at Γ. On this structure r²SCAN's gap is 1.13 eV, from a point near k = (0.44, 0, 0) to Γ, and its least direct gap is 1.38 eV. Here k is in the reciprocal axes of the conventional cell."]}, "run_times": {"this_calculation": ["r²SCAN single point, 5 runs (12 atoms): from 2 s (54 k-points) to 12 s (54 k-points, spin-polarised) on 4 vCPUs, summing to 30 s.", "r²SCAN relaxation (12 atoms, 5×5×5 k-mesh, 4 steps): 11 s on 4 vCPUs (AMD EPYC).", "PBE0 single point, 4 runs (12 atoms, 54 k-points): from 14 s to 49 s (spin-polarised) on 16 vCPUs, summing to 1.9 min.", "PBEsol+U single point (12 atoms, 3×3×3 k-mesh, spin-polarised): 3 s on 4 vCPUs (AMD EPYC).", "PBE0 relaxation (12 atoms, 54 k-points, 5 steps): 2.0 min on 16 vCPUs (AMD EPYC).", "r²SCAN single point with band energies, 3 runs (12 atoms, 54 k-points): from 4 s (bands at 21 k-points) to 5 s (bands at 35 k-points) on 4 vCPUs (AMD EPYC), summing to 13 s.", "PBE0 single point with band energies (12 atoms, 5×5×5 k-mesh, bands at 2 k-points): 34 s on 16 vCPUs (Intel Xeon).", "Together these used 75 vCPU-minutes."]}}